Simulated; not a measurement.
{"formula": "NbNi3", "space_group": "I4/mmm", "property": "orbital make-up of the electronic states", "method": {"name": "r²SCAN, with Löwdin's projections of the states", "program": "our DFT code", "known_error": "In our tests on 61 crystals, our DFT code and VASP agreed within 0.05 eV on a centre and 1 point on a share nine times in ten, but another choice of orbitals often changes a share by 10 to 60% of itself, and typically moves a centre by 0.1 eV, or by 0.3 for an early metal's d and 0.7 for a metal's p."}, "notes": ["Our DFT code projects the states on free atoms' orbitals, made orthogonal by Löwdin's method, and our own script averages over energy, so counts and shares are approximate.", "A shell's centre is the mean energy of the middle 80% of its filled states, over all its element's atoms, and its marks are the means around their 10% and 90% points. Its count includes its share of the bonds, so a formally empty shell has one too.", "Energies are from the Fermi level, and states are counted down to −12 eV, or −17 for Nb 4d. A shell may have gaps between its marks, so its centre is a mean and needn't be a level. Weight in a distant band can pull a mark far out, and the centre too.", "Densities of states are of both spins, and are converged to about 5%, except beside narrow peaks and in dips. Those at the Fermi level are averaged over about 0.1 eV, so beside a steep edge they take in its tail.", "The rest of the states lies in shells that aren't named, such as most elements' outer s, or in no orbital, as between the atoms. Most metals' empty p shells aren't projected on, so their neighbours' counts and shares take in part of that weight.", "The remaining notes are on the crystal's structure and ground state.", "A real form can lie above another if it is made at high pressure or temperature. DFT can also misrank two forms, as r²SCAN puts rutile above anatase, and hcp Co above bcc."], "structure": {"cell": {"a": 3.606, "c": 7.416}, "sites": [["Nb", "2a", 0, 0, 0], ["Ni", "2b", 0, 0, 0.5], ["Ni", "4d", 0, 0.5, 0.25]], "relaxed_in": "r²SCAN", "starting_structure": "a calculated one from the Materials Project"}, "values": {"filled_shells": {"Nb 4d": {"electrons_per_atom": 4.4, "centre_eV": -3.38, "lower_mark_eV": -5.2, "upper_mark_eV": -1.0}, "Ni 3d": {"electrons_per_atom": 8.8, "centre_eV": -2.25, "lower_mark_eV": -4.0, "upper_mark_eV": -0.9}}, "states_at_the_fermi_level_per_eV_per_atom": 0.38, "mean_states_per_eV_per_atom_in_ranges_from_the_fermi_level": {"−1.5 to 0 eV": 1.36, "−0.3 to 0 eV": 0.42, "0 to 0.3 eV": 0.4, "0 to 1.5 eV": 0.71}, "shares_at_the_fermi_level_percent": {"Ni 3d": 49, "Nb 4d": 34, "the rest": 17}, "states_at_the_fermi_level_per_eV_per_atom_of_its_element": {"Nb 4d": 0.52, "Ni 3d": 0.25}}, "ground_state": {"method": "r²SCAN", "program": "our DFT code", "energy_above_hull_meV_per_atom": 7, "magnetic_order": "none"}, "notes_on_the_results": {"notes": ["Within 1.5 eV of the Fermi level the density of states, per eV and atom and averaged over about 0.1 eV, is highest (2.74) at the lower end of that range. Within 1.5 eV of the Fermi level it is lowest (0.38) at the Fermi level.", "The remaining notes are on the crystal's structure and ground state.", "The crystal lies 7 meV per atom above another structure of this formula, a measured one (COD 1522733) in space group Pmmn."]}, "run_times": {"this_property": ["Our DFT code, r²SCAN single point with density of states (4 atoms, 11×11×11 k-mesh, 20×20×20 k-mesh for the density of states): 11 s on 4 vCPUs (AMD EPYC)."]}}